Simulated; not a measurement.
{"formula": "CoNiRh", "space_group": "P2_1/m", "property": "electric field gradients and quadrupole couplings", "method": {"name": "r²SCAN", "program": "our DFT code", "known_error": "In our tests on 74 crystals, none a known magnet or with a U, 83 quadrupole couplings lay typically 10% from the measured ones, but small ones can be far off, and in four salts with nearly degenerate d orbitals Fe's Mössbauer splittings were mostly 1.6 to 3 times too large."}, "notes": ["The gradients are for atoms at rest. Vzz is the tensor's principal value of largest size. A coupling is the size of eQVzz/h, for the isotope's tabulated quadrupole moment Q (Stone, IAEA, INDC(NDS)-0833, 2021).", "The gradient at Ni is less sure than the known error says. In our repeats of gradients over 0.3 × 10²¹ V/m² that passed our other checks, our DFT code's and VASP's sizes differed by over a quarter at 17 of 48 sites of Ni and 12 of 44 of Ir, against 4% of all others.", "The gradients are those of the magnetic state, whose order, uneven filling of the orbitals or slight distortion can give a site a gradient or an asymmetry that the structure's symmetry forbids. Where it makes a site's atoms differ, the largest is given. An NQR line leaves out the hyperfine field of that order, which would split it.", "The remaining notes are on the crystal's structure and ground state.", "r²SCAN puts the magnetic metals Cr, Fe and Co too low in energy beside many of their compounds, so one that has been made can seem unstable, most of all where that element is among its competing phases.", "r²SCAN can give a metal moments that are too large, or that the real one lacks, and can choose the wrong order."], "caution": "Some of these results are doubtful; see the notes after them.", "values": {"sites": {"Co": {"Vzz_1e21_V_per_m2": 1.38, "asymmetry": 0.36, "Vzz_axis": "at 46° to its shortest bond (to Co)", "isotope": "59Co", "quadrupole_coupling_size_MHz": 14.1, "highest_NQR_line_MHz": 2.97}, "Ni": {"Vzz_1e21_V_per_m2": 1.2, "asymmetry": 0.68, "isotope": "61Ni", "quadrupole_coupling_size_MHz": 4.7, "highest_NQR_line_MHz": 2.52}, "Rh": {"Vzz_1e21_V_per_m2": 1.93, "asymmetry": 0.34}}}, "structure": {"cell": {"a": 4.406, "b": 2.608, "c": 6.433, "beta": 104.09}, "sites": [["Co", "2e", 0.2329, 0.25, 0.4937], ["Ni", "2e", 0.0237, 0.25, 0.8324], ["Rh", "2e", 0.4786, 0.25, 0.1782]], "relaxed_in": "r²SCAN", "starting_structure": "a calculated one from the Alexandria database"}, "ground_state": {"method": "r²SCAN", "program": "our DFT code", "energy_above_hull_meV_per_atom": 41, "magnetic_order": "ferromagnetic"}, "notes_on_the_results": {"notes": ["By Löwdin's projections, Co's d orbitals hold 7.66 electrons, and dxy + dx²−y² − (dxz + dyz)/2 − dz² is +0.04, with z along the axis of Vzz. These counts move charge from anions to cations, so they compare only between sites with like neighbours, and to about 0.03 electron. A positive imbalance makes Vzz more positive, but uneven p orbitals, which aren't counted, often outweigh it.", "At Ni and Rh, a coarser mesh of k-points may change the gradient by up to a quarter, or by 0.04 × 10²¹ V/m² where it is small.", "The remaining notes are on the crystal's structure and ground state.", "The ground state leaves out spin–orbit coupling, which is strong on Rh, and can change or remove the moments, and with them the order and any gap."]}, "run_times": {"this_property": ["Our DFT code, r²SCAN single point with electric field gradients, 2 runs (6 atoms, spin-polarised): 1.9 min (2,640 k-points) and 4.2 min (5,440 k-points) on 16 vCPUs (Intel Xeon).", "Our DFT code, r²SCAN single point (6 atoms, 1,144 k-points, spin-polarised): 93 s on 16 vCPUs (Intel Xeon).", "Together these used 2.1 vCPU-hours."]}}